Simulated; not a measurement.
{"formula": "BeCdGe2P4", "space_group": "I-4", "property": "point defect", "of": {"defect": "Ge on Cd's site"}, "method": {"name": "HSE06 supercell at one k-point, with the atoms held where r²SCAN left them after a search in PBEsol, and corrected for its size", "program": "VASP 6.6.1, with our DFT code for the band gap and the permittivities, and pydefect 0.10.1 for the correction"}, "notes": ["Charges from +2 to 0 were calculated, in a supercell of 48 atoms whose images lie 10.1 Å apart. There, at one mean-value k-point, away from Γ, VASP relaxed eleven defect structures with PBEsol, and then, with r²SCAN, the best at each charge that the defect held. A relaxation stops, often at its first step in the second functional, once it is predicted to gain under 4 meV more in the first or 8 meV in the second, and that gain is counted. One that runs out of steps may have up to 50 meV left. The size correction (after Kumagai and Oba) uses a static permittivity of 12.0 to 12.4 by axis.", "Only the nearest neighbours are listed, so longer bonds may be left out.", "The remaining notes are on the crystal's structure and ground state.", "The gap in r²SCAN is typically 20 to 30% too narrow, by our tests."], "caution": "Some of these results are doubtful; see the notes after them.", "structure": {"cell": {"a": 5.444, "c": 10.735}, "sites": [["Be", "2a", 0, 0, 0], ["Cd", "2c", 0, 0.5, 0.25], ["Ge", "2b", 0, 0, 0.5], ["Ge", "2d", 0, 0.5, 0.75], ["P", "8g", 0.2247, 0.2538, 0.8854]], "relaxed_in": "r²SCAN", "starting_structure": "a calculated one from the Open Quantum Materials Database"}, "values": {"host_band_gap_eV": 1.72, "stable_charges": [2, 1, 0], "further_charges_may_be_stable": true, "transition_levels": [{"charges": "+2/+1", "above_valence_band_eV": 1.3, "below_conduction_band_eV": 0.42}, {"charges": "+1/0", "above_valence_band_eV": 1.47, "below_conduction_band_eV": 0.25}]}, "ground_state": {"method": "r²SCAN", "program": "our DFT code", "energy_above_hull_meV_per_atom": 44, "magnetic_order": "none"}, "notes_on_the_results": {"notes": ["VASP then ran HSE06 on three of the defect's structures and on the perfect cell, with the atoms held. Those are the states that were stable in r²SCAN or might become so, and the hybrid hasn't tested any other charge. The valence-band top is the perfect cell's highest level, moved by r²SCAN's step from its k-point to the true top, and the gap of 1.7 eV is HSE06's by our DFT code.", "As the Fermi level rises through the gap, the defect's charge goes from +2 to +1, then 0. (+2/+1) lies 1.30 eV above the valence-band top and 0.42 eV below the conduction-band bottom. (+1/0) lies 1.47 eV above the valence-band top and 0.25 eV below the conduction-band bottom. No negative state was found to be stable in the gap.", "Counting from the valence-band top, the study from r²SCAN's energies, in the same gap, has (+2/+1) at 1.20 eV; (+1/0) at 1.41 eV.", "At a charge of +2, it has 4 P at 2.37 Å, where Cd had 4 P at 2.50 Å. At a charge of +1, with one unpaired electron and 70% of the atoms' spin on one Ge and three P, it has 4 P at 2.42 to 2.45 Å, where Cd had 4 P at 2.50 Å. At a charge of 0, it has 4 P at 2.45 to 2.54 Å, where Cd had 4 P at 2.50 Å, and lies 0.3 Å off the site.", "No run was made at a negative charge, since the search stops where PBEsol shows no level of the defect's own for more electrons, so such a state isn't ruled out.", "The charge +1 is stable by only 0.08 eV, which is within this method's error, so it may not be stable at all."], "on_the_method": {"known_error": "This sort of defect wasn't checked systematically, but donors' levels deeper than 0.1 eV were 0.3 eV from measured ones on average, and anion vacancies' 0.5 eV."}}, "run_times": {"this_property": ["Our DFT code, r²SCAN single point (8 atoms, 75 k-points): 9 s on 4 vCPUs (Intel Xeon Platinum 8259CL).", "Our DFT code, HSE06 single point with band energies (8 atoms, 5×5×5 k-mesh, bands at 4 k-points): 77 s on 16 vCPUs (Intel Xeon).", "Our DFT code, r²SCAN single point with band energies (8 atoms, 128 k-points, bands at 4 k-points): 9 s on 4 vCPUs (Intel Xeon).", "Our DFT code, r²SCAN DFPT Γ-point phonons, permittivity and Born charges with their ground state (8 atoms, 5×5×5 k-mesh, further k-points of its own for the field's response): 23 s on 16 vCPUs (AMD EPYC).", "pydefect, finite-size charge corrections, 16 runs: 2 to 3 s each on 4 vCPUs (AMD EPYC), summing to 34 s.", "Its runs, timed or not, include those on the perfect crystal, and the semilocal search for the defect's structures."]}}